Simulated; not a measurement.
{"molecule": "RhOF", "what": "How fluorooxorhodium ionises, takes up an electron and breaks into ions, in the gas", "formula": "FORh", "about": "Each species is calculated as one molecule in vacuum, in its lowest form found. Molecules are chosen to fill series, and some have never been made.", "series": ["The ions of MOF, in the gas", "The ions of Rh(O)X, in the gas", "The ions of RhOFₙ, in the gas", "Ions by the loss of O from MOF, in the gas", "Ions by the loss of O from Rh(O)X, in the gas", "Ions by the loss of O from RhOFₙ, in the gas", "Ions by the loss of F from MOF, in the gas", "Ions by the loss of X from Rh(O)X, in the gas"], "method": {"program": "PySCF 2.15.1, with density fitting. Our own code converges most of its orbitals, by direct minimisation, moves the atoms, and does some of its sums in a faster order.", "structures": "Relaxed in ωB97X-D3(BJ) and def2-TZVP (def2-SVP on C and H past 12 atoms), with core potentials beyond Kr, and with diffuse s and p functions for an anion. Differences of its forces gave the harmonic vibrations. Hirshfeld's charges and spins rest on spherical, spin-restricted Hartree–Fock atoms in their ground configurations, with fractional fillings.", "search": "A neutral's shapes, conformers and spins were searched with the learned potential OrbMol-v2, and then with DFT. Each ion was relaxed in its likely spins, first in def2-SVP, from the neutral's structure, from forms that the potential proposed and, with up to 8 atoms, from stretched and bent ones. It's the lowest form that any start reached, even if its bonds changed. Other isomers weren't searched for, and may lie lower.", "energies": "Differences of single points on those structures, with all electrons and scalar relativity (X2C), in x2c-TZVPPall with diffuse s, p and d functions (on H, x2c-TZVPall with a diffuse s). Each electronic state is the lowest found in ωB97X-D3(BJ), and the other methods start from it. Open shells are unrestricted, and so is a singlet where that was found to lower it. The main method is ωB97M-V, whose VV10 term is added after convergence, and B2GP-PLYP is a double hybrid. Each species has the spin that is lowest in ωB97M-V, unless all three other functionals put another lower. PBE0, and r²SCAN more so, tend to spread a hole or an extra electron too widely, which makes such ions too stable. An anion counts only if it holds its electron, in ωB97M-V and at its own structure, since the energy of one that doesn't depends on the basis.", "CCSD(T)": "On BHandHLYP's determinant of the same state, in x2c-QZVPPall with diffuse s to f functions (on H, x2c-TZVPPall with diffuse s and p). The empty orbitals are cut to the natural ones with fillings over about 10⁻⁴, and MP2 adds the rest. The valence is correlated, with the outer core of groups 1 to 12 and the filled d shell of groups 13 and 14. It isn't extrapolated to a complete basis.", "shared_terms": "Every method's value includes the same spin–orbit shift, from two-component X2C with Boettger's screening, in a split-valence basis, with 30% exact and 70% non-collinear Slater exchange, whose spin part is scaled where a transition metal's spin would otherwise change. In tests that scaling itself lowered a state by up to 0.14 eV (2% of an ionisation energy), and which states had it isn't recorded. The shift can also miss much of a degenerate level's lowering, which matters most in small radicals of heavy metals. Adiabatic values and thresholds are for 0 K, with the same unscaled zero-point energies. Vertical ones have none. An affinity is positive where the anion lies below the neutral.", "neutrals_whose_search_was_refined_in_PBE0-D3(BJ)_in_dft": ["RhF"]}, "checks_against_measurements": ["On 24 measured vertical ionisation energies of transition metals' compounds (d⁰ and d¹⁰ halides and oxides, metallocenes and two carbonyls), ωB97M-V is off by a mean of 0.22 eV (2.3%), which passes the limit of 5% that was set beforehand, as do its trends. It had no case like this one, so this counts as unchecked.", "On 23 measured adiabatic ionisation energies of transition metals' compounds (small oxides, carbonyls, Cp compounds and three monofluorides), ωB97M-V is off by a mean of 0.22 eV (2.9%), which passes the limit of 5% that was set beforehand, as do its trends. It had no case like this one, so this counts as unchecked.", "On 36 measured adiabatic electron affinities of transition metals' compounds (mostly oxides and carbonyls, with only two halides), ωB97M-V is off by a mean of 0.20 eV (9.8%), which passes the limit of 12% that was set beforehand, as do its trends. It had no case like this one, so this counts as unchecked.", "On 14 measured vertical detachment energies (two thirds of them of metal halides' closed-shell anions), ωB97M-V is off by a mean of 0.13 eV (2.7%), but that is too few to judge. It gave no value for 1 more. Its mean signed error is -2.0%, and its largest is 0.22 eV. Its differences between related molecules are 17% off, and 5 of the 5 that are clearly not zero have the right sign. The other methods' mean errors are PBE0-D3(BJ) 11.1% on 14, r²SCAN-D4 15.0% on 14, B2GP-PLYP-D3(BJ) 5.4% on 14, CCSD(T) 1.2% on 14.", "On 16 measured thresholds of dissociative ionisation (of halomethanes, three hydrides and three carbonyls), ωB97M-V is off by a mean of 0.25 eV (2.1%), which passes the limit of 3% that was set beforehand, as do its trends. It had no case like this one, so this counts as unchecked.", "Vertical affinities and the other thresholds have no check of their own."], "check_of_the_search": "120 of these molecules, of up to 25 atoms, were drawn at random and calculated again from other starts, with twice the search. Of 63 main-group ones, 59 kept their ionisation energies and adiabatic affinity within 0.05 eV (about 0.5% of an ionisation energy), and in 1 a value changed by over 0.2 eV or only one search found the ion. Of 57 with a transition metal, 54 kept their ionisation energies and adiabatic affinity within 0.05 eV (about 0.5% of an ionisation energy), and in none a value changed by over 0.2 eV or only one search found the ion.", "check_in_a_second_code": "Psi4 1.11 repeated ωB97M-V's single points for 56 small molecules drawn at random, from its own first guess and with no search for the electronic state. Of 99 adiabatic ionisation energies and affinities, 88 agree within 0.02 eV (about 0.2% of an ionisation energy, or 1% of an affinity), and 9 differ by over 0.1 eV. In 8 of those Psi4's total energies are the higher, as they would be if it stopped in a higher state. The median difference is 0.3 meV. ", "doubts": ["Some of these results are doubtful; see the notes after them."], "ionisation": {"vertical_ionisation_energy": {"eV": {"ωB97M-V": 10.68, "PBE0-D3(BJ)": 10.58, "r²SCAN-D4": 10.23, "B2GP-PLYP-D3(BJ)": 11.26, "CCSD(T)": 10.43}, "agreement": "They agree on its sign, and span 1.03 eV (10% of ωB97M-V's).", "of_which_eV": {"spin–orbit": 0.03}}, "adiabatic_ionisation_energy": {"eV": {"ωB97M-V": 10.32, "PBE0-D3(BJ)": 10.22, "r²SCAN-D4": 9.99, "B2GP-PLYP-D3(BJ)": 10.36, "CCSD(T)": 10.12}, "agreement": "They agree on its sign, and span 0.37 eV (4% of ωB97M-V's).", "of_which_eV": {"zero-point": 0.01, "spin–orbit": 0.11}}, "the_ion's_relaxation_from_the_neutral's_structure_in_ωB97M-V_eV": -0.45, "the_orbital_that_is_emptied_in_ωB97M-V": {"percent_on": {"Rh 4d": 57, "O 2p": 22, "F 2p": 20}, "rms_radius_Å": 1.4, "without_that_electron_it_is_a": "doublet"}}, "attachment": {"vertical_electron_affinity": {"eV": {"ωB97M-V": 2.54, "PBE0-D3(BJ)": 2.57, "r²SCAN-D4": 2.56, "B2GP-PLYP-D3(BJ)": 2.56, "CCSD(T)": 2.58}, "agreement": "They agree on its sign, and span 0.04 eV (2% of ωB97M-V's).", "of_which_eV": {"spin–orbit": -0.12}}, "adiabatic_electron_affinity": {"eV": {"ωB97M-V": 2.69, "PBE0-D3(BJ)": 2.68, "r²SCAN-D4": 2.7, "B2GP-PLYP-D3(BJ)": 2.71, "CCSD(T)": 2.73}, "agreement": "They agree on its sign, and span 0.05 eV (2% of ωB97M-V's).", "of_which_eV": {"zero-point": 0.01, "spin–orbit": -0.12}}, "anion's_vertical_detachment_energy": {"eV": {"ωB97M-V": 2.87, "PBE0-D3(BJ)": 2.87, "r²SCAN-D4": 2.84, "B2GP-PLYP-D3(BJ)": 2.92, "CCSD(T)": 2.87}, "agreement": "They agree on its sign, and span 0.08 eV (3% of ωB97M-V's).", "of_which_eV": {"spin–orbit": -0.1}}, "the_ion's_relaxation_from_the_neutral's_structure_in_ωB97M-V_eV": -0.14, "the_extra_electron's_orbital_in_the_relaxed_anion_in_ωB97M-V": {"percent_on": {"Rh 4d": 41, "Rh 5s": 39, "O 2p": 15}, "rms_radius_Å": 1.5, "without_that_electron_it_is_a": "triplet"}}, "breaking": {"a_threshold_is": "The least energy that an electron has to bring, for two parts at rest in their lowest forms. An ion can appear later than that, since no barrier or rate of breaking is calculated, and attachment happens only at the molecule's resonances, which aren't calculated either. A negative threshold means that the step gives out energy. To break a bond into neutrals or an ion pair, an electron usually has to excite the molecule first, which can take several eV more than the energy given. Only the breaks that are listed were calculated, and another, such as one within a ligand or the loss of H2 or HX, may need less.", "breaks": [{"parts": [{"species": "RhF", "name": "rhodium monofluoride", "spins": {"RhF": "triplet", "RhF⁺": "quartet", "RhF⁻": "quartet"}, "in_ωB97M-V_eV": {"adiabatic ionisation energy": 9.17, "adiabatic electron affinity": 1.08}}, {"species": "O", "name": "oxygen atom", "spins": {"O": "triplet", "O⁺": "quartet", "O⁻": "doublet"}, "in_ωB97M-V_eV": {"adiabatic ionisation energy": 13.79, "adiabatic electron affinity": 1.47}}], "thresholds": [{"bond dissociation energy at 0 K": "RhOF → RhF + O", "eV": {"ωB97M-V": 3.94, "PBE0-D3(BJ)": 4.11, "r²SCAN-D4": 4.53, "B2GP-PLYP-D3(BJ)": 4.33, "CCSD(T)": 4.29}, "agreement": "They agree on its sign, and span 0.59 eV (15% of ωB97M-V's).", "of_which_eV": {"zero-point": -0.08, "spin–orbit": 0.04}}, {"dissociative ionisation": "e⁻ + RhOF → RhF⁺ + O + 2 e⁻", "eV": {"ωB97M-V": 13.1, "PBE0-D3(BJ)": 13.18, "r²SCAN-D4": 13.54, "B2GP-PLYP-D3(BJ)": 13.5, "CCSD(T)": 13.4}, "agreement": "They agree on its sign, and span 0.44 eV (3% of ωB97M-V's).", "of_which_eV": {"zero-point": -0.07, "spin–orbit": 0.06}, "dissociation_energy_of_RhOF⁺_into_these_in_ωB97M-V_eV": 2.79}, {"dissociative ionisation": "e⁻ + RhOF → RhF + O⁺ + 2 e⁻", "eV": {"ωB97M-V": 17.72, "PBE0-D3(BJ)": 17.94, "r²SCAN-D4": 18.22, "B2GP-PLYP-D3(BJ)": 17.98, "CCSD(T)": 17.8}, "agreement": "They agree on its sign, and span 0.50 eV (3% of ωB97M-V's).", "of_which_eV": {"zero-point": -0.08, "spin–orbit": 0.04}, "dissociation_energy_of_RhOF⁺_into_these_in_ωB97M-V_eV": 7.41}, {"dissociative attachment": "e⁻ + RhOF → RhF⁻ + O", "eV": {"ωB97M-V": 2.85, "PBE0-D3(BJ)": 2.83, "r²SCAN-D4": 3.1, "B2GP-PLYP-D3(BJ)": 3.07, "CCSD(T)": 2.95}, "agreement": "They agree on its sign, and span 0.27 eV (9% of ωB97M-V's).", "of_which_eV": {"zero-point": -0.09, "spin–orbit": 0.06}, "dissociation_energy_of_RhOF⁻_into_these_in_ωB97M-V_eV": 5.54}, {"dissociative attachment": "e⁻ + RhOF → RhF + O⁻", "eV": {"ωB97M-V": 2.47, "PBE0-D3(BJ)": 2.75, "r²SCAN-D4": 3.04, "B2GP-PLYP-D3(BJ)": 2.96, "CCSD(T)": 2.9}, "agreement": "They agree on its sign, and span 0.57 eV (23% of ωB97M-V's).", "of_which_eV": {"zero-point": -0.08, "spin–orbit": 0.04}, "dissociation_energy_of_RhOF⁻_into_these_in_ωB97M-V_eV": 5.15}, {"ion pair": "e⁻ + RhOF → RhF⁺ + O⁻ + e⁻", "eV": {"ωB97M-V": 11.63, "PBE0-D3(BJ)": 11.81, "r²SCAN-D4": 12.05, "B2GP-PLYP-D3(BJ)": 12.12, "CCSD(T)": 12.01}, "agreement": "They agree on its sign, and span 0.49 eV (4% of ωB97M-V's).", "of_which_eV": {"zero-point": -0.07, "spin–orbit": 0.06}}]}, {"parts": [{"species": "RhO", "name": "rhodium monoxide", "spins": {"RhO": "quartet", "RhO⁺": "triplet", "RhO⁻": "triplet"}, "in_ωB97M-V_eV": {"adiabatic ionisation energy": 8.6, "adiabatic electron affinity": 1.2}}, {"species": "F", "name": "fluorine atom", "spins": {"F": "doublet", "F⁺": "triplet", "F⁻": "singlet"}, "in_ωB97M-V_eV": {"adiabatic ionisation energy": 17.43, "adiabatic electron affinity": 3.34}}], "thresholds": [{"bond dissociation energy at 0 K": "RhOF → RhO + F", "eV": {"ωB97M-V": 4.12, "PBE0-D3(BJ)": 4.0, "r²SCAN-D4": 4.15, "B2GP-PLYP-D3(BJ)": 3.97, "CCSD(T)": 4.13}, "agreement": "They agree on its sign, and span 0.18 eV (4% of ωB97M-V's).", "of_which_eV": {"zero-point": -0.06, "spin–orbit": 0.12}}, {"dissociative ionisation": "e⁻ + RhOF → RhO⁺ + F + 2 e⁻", "eV": {"ωB97M-V": 12.72, "PBE0-D3(BJ)": 12.73, "r²SCAN-D4": 12.99, "B2GP-PLYP-D3(BJ)": 12.66, "CCSD(T)": 12.78}, "agreement": "They agree on its sign, and span 0.33 eV (3% of ωB97M-V's).", "of_which_eV": {"zero-point": -0.05, "spin–orbit": 0.11}, "dissociation_energy_of_RhOF⁺_into_these_in_ωB97M-V_eV": 2.4}, {"dissociative ionisation": "e⁻ + RhOF → RhO + F⁺ + 2 e⁻", "eV": {"ωB97M-V": 21.55, "PBE0-D3(BJ)": 21.43, "r²SCAN-D4": 21.68, "B2GP-PLYP-D3(BJ)": 21.34, "CCSD(T)": 21.46}, "agreement": "They agree on its sign, and span 0.34 eV (2% of ωB97M-V's).", "of_which_eV": {"zero-point": -0.06, "spin–orbit": 0.12}, "dissociation_energy_of_RhOF⁺_into_these_in_ωB97M-V_eV": 11.23}, {"dissociative attachment": "e⁻ + RhOF → RhO⁻ + F", "eV": {"ωB97M-V": 2.92, "PBE0-D3(BJ)": 2.69, "r²SCAN-D4": 2.62, "B2GP-PLYP-D3(BJ)": 2.53, "CCSD(T)": 2.57}, "agreement": "They agree on its sign, and span 0.39 eV (13% of ωB97M-V's).", "of_which_eV": {"zero-point": -0.06, "spin–orbit": 0.11}, "dissociation_energy_of_RhOF⁻_into_these_in_ωB97M-V_eV": 5.61}, {"dissociative attachment": "e⁻ + RhOF → RhO + F⁻", "eV": {"ωB97M-V": 0.79, "PBE0-D3(BJ)": 0.78, "r²SCAN-D4": 0.87, "B2GP-PLYP-D3(BJ)": 0.62, "CCSD(T)": 0.79}, "agreement": "They agree on its sign, and span 0.25 eV (32% of ωB97M-V's).", "of_which_eV": {"zero-point": -0.06, "spin–orbit": 0.12}, "dissociation_energy_of_RhOF⁻_into_these_in_ωB97M-V_eV": 3.47}, {"ion pair": "e⁻ + RhOF → RhO⁺ + F⁻ + e⁻", "eV": {"ωB97M-V": 9.38, "PBE0-D3(BJ)": 9.51, "r²SCAN-D4": 9.7, "B2GP-PLYP-D3(BJ)": 9.3, "CCSD(T)": 9.43}, "agreement": "They agree on its sign, and span 0.40 eV (4% of ωB97M-V's).", "of_which_eV": {"zero-point": -0.05, "spin–orbit": 0.11}}]}], "notes": ["In ωB97M-V the lowest dissociative ionisation here is e⁻ + RhOF → RhO⁺ + F + 2 e⁻, at 12.72 eV. It's the lowest in the other methods too.", "In ωB97M-V the lowest dissociative attachment here is e⁻ + RhOF → RhO + F⁻, at 0.79 eV. It's the lowest in the other methods too."]}, "structures": [{"species": "RhOF", "spin": "triplet", "⟨S²⟩_in_ωB97M-V": 2.01, "spins_relaxed": ["singlet", "triplet", "quintet"], "electronic_energies_of_other_low_spins_over_this_one_eV": {"singlet": {"ωB97M-V": 0.29, "PBE0-D3(BJ)": 0.19, "r²SCAN-D4": 0.0, "B2GP-PLYP-D3(BJ)": 0.27, "note": "This is a mixture of spins (⟨S²⟩ is 1.01 in ωB97M-V), so the pure singlet's gap may differ much. It's probably about twice as large."}, "quintet": {"ωB97M-V": 0.53, "PBE0-D3(BJ)": 0.31, "r²SCAN-D4": 0.11, "B2GP-PLYP-D3(BJ)": 0.51}}, "starts_relaxed": {"by the learned potential": 30, "by DFT": 15}, "in_ωB97X-D3(BJ)": {"parts": [{"part": "Rh", "count": 1, "Hirshfeld_charge_e": 0.72, "Hirshfeld_spin": 1.09}, {"part": "O", "count": 1, "distances_Å": {"Rh–O": 1.68}, "Hirshfeld_charge_e": -0.32, "Hirshfeld_spin": 0.79}, {"part": "F", "count": 1, "distances_Å": {"Rh–F": 1.913}, "Hirshfeld_charge_e": -0.4, "Hirshfeld_spin": 0.13}], "angles_degrees": {"F–Rh–O": [180]}, "zero_point_energy_eV": 0.113, "harmonic_wavenumbers_cm⁻¹": "134 137 600 958", "atoms_Å": "Rh 0.000 0.000 0.000; O -0.958 -1.326 -0.380; F 1.092 1.510 0.432"}}, {"species": "RhOF⁺", "spin": "doublet", "⟨S²⟩_in_ωB97M-V": 0.76, "spins_relaxed": ["doublet", "quartet", "sextet"], "electronic_energies_of_other_low_spins_over_this_one_eV": {"quartet": {"ωB97M-V": 0.53, "PBE0-D3(BJ)": 0.4, "r²SCAN-D4": 0.27, "B2GP-PLYP-D3(BJ)": 0.61}}, "starts_relaxed": {"by the learned potential": 40, "by DFT": 15}, "in_ωB97X-D3(BJ)": {"parts": [{"part": "Rh", "count": 1, "Hirshfeld_charge_e": 1.18, "Hirshfeld_spin": 0.46}, {"part": "O", "count": 1, "distances_Å": {"Rh–O": 1.602}, "Hirshfeld_charge_e": -0.02, "Hirshfeld_spin": 0.52}, {"part": "F", "count": 1, "distances_Å": {"Rh–F": 1.786}, "Hirshfeld_charge_e": -0.16, "Hirshfeld_spin": 0.03}], "angles_degrees": {"F–Rh–O": [145]}, "zero_point_energy_eV": 0.126, "harmonic_wavenumbers_cm⁻¹": "189 755 1087", "atoms_Å": "Rh 0.000 0.000 0.000; O -0.498 -1.461 -0.427; F 1.425 1.043 0.268"}}, {"species": "RhOF⁻", "spin": "quartet", "⟨S²⟩_in_ωB97M-V": 3.77, "spins_relaxed": ["doublet", "quartet"], "electronic_energies_of_other_low_spins_over_this_one_eV": {"doublet": {"ωB97M-V": 0.32, "PBE0-D3(BJ)": 0.24, "r²SCAN-D4": 0.15, "B2GP-PLYP-D3(BJ)": 0.3, "note": "This is a mixture of spins (⟨S²⟩ is 1.77 in ωB97M-V), so the pure doublet's gap may differ much."}}, "starts_relaxed": {"by the learned potential": 40, "by DFT": 14}, "in_ωB97X-D3(BJ)": {"parts": [{"part": "Rh", "count": 1, "Hirshfeld_charge_e": 0.07, "Hirshfeld_spin": 2.17}, {"part": "O", "count": 1, "distances_Å": {"Rh–O": 1.738}, "Hirshfeld_charge_e": -0.56, "Hirshfeld_spin": 0.73}, {"part": "F", "count": 1, "distances_Å": {"Rh–F": 2.004}, "Hirshfeld_charge_e": -0.51, "Hirshfeld_spin": 0.09}], "angles_degrees": {"F–Rh–O": [180]}, "zero_point_energy_eV": 0.102, "harmonic_wavenumbers_cm⁻¹": "157 159 466 858", "atoms_Å": "Rh 0.000 0.000 0.000; O -1.008 -1.369 -0.362; F 1.164 1.578 0.417"}}], "notes_on_the_results": {"doubts": ["ωB97M-V is 0.43 eV from CCSD(T) for e⁻ + RhOF → RhF + O⁻ (and over 0.35 eV for 2 more thresholds), so the main value is unsure.", "CCSD(T) is unsure, since its triples move it by 0.71 eV for e⁻ + RhOF → RhF + O⁺ + 2 e⁻ (and over 0.6 eV for 3 more thresholds).", "In the reference determinant of B2GP-PLYP-D3(BJ), RhOF⁺ is a mixture of spins (⟨S²⟩ is 1.04, against 0.75 for a pure doublet), which makes B2GP-PLYP-D3(BJ) less sure.", "In r²SCAN-D4, RhF slid away from the electronic state that it started in.", "The methods disagree on the spin of RhF⁻: the doublet is lower in ωB97M-V, by up to 0.05 eV. The relaxed RhF⁻ is taken as the quartet in every method.", "In r²SCAN-D4, RhF⁻ slid away from the electronic state that it started in.", "In the reference determinant of CCSD(T), RhO⁻ is a mixture of spins (⟨S²⟩ is 2.23, against 2.00 for a pure triplet), which makes CCSD(T) less sure.", "In the reference determinant of CCSD(T), RhOF⁺ at the neutral's structure is a mixture of spins (⟨S²⟩ is 1.25, against 0.75 for a pure doublet), which makes CCSD(T) and B2GP-PLYP-D3(BJ) less sure."]}, "run_times": ["search over shapes, conformers and spins, with the learned potential OrbMol-v2, 2 runs (2 to 3 atoms): 12 to 14 s each on 4 vCPUs (AMD EPYC).", "ωB97X-D3(BJ) relaxations of a neutral species, with its vibrations, and its single points in four functionals and with spin–orbit coupling, and its ions at that structure, its Hartree–Fock orbitals and its dipole in small fields, in PySCF, 5 runs (1 to 3 atoms): 14 to 598 s each on 4 vCPUs (AMD EPYC).", "CCSD(T) in a quadruple-zeta basis, in PySCF, 12 runs (2 to 3 atoms): 45 to 379 s each on 8 vCPUs (AMD EPYC, Intel Xeon).", "search over the ions' shapes, conformers and spins, with the learned potential OrbMol-v2 (3 atoms): 24 s on 4 vCPUs (AMD EPYC).", "ωB97X-D3(BJ) relaxations of a cation, with its vibrations, and its single points in four functionals and with spin–orbit coupling, in PySCF, 5 runs (1 to 3 atoms): 7 to 368 s each on 4 vCPUs (AMD EPYC).", "ωB97X-D3(BJ) relaxations of an anion, with its vibrations, and its single points in four functionals and with spin–orbit coupling, in PySCF, 5 runs (1 to 3 atoms): 10 to 429 s each on 4 vCPUs (AMD EPYC).", "CCSD(T) in a quadruple-zeta basis, in PySCF, 6 runs (1 atoms): 5 to 10 s each on 4 vCPUs (AMD EPYC)."]}